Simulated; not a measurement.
{"formula": "Cu3Te2", "space_group": "P4mm", "property": "plasma frequency and Fermi velocity", "method": {"name": "r²SCAN", "program": "The DFT code and BoltzTraP2 26.3.1", "known_error": "In our tests on 28 metals, its plasma frequencies missed the measured ones by 13% in the median and were mostly too high, most of all in the magnets Fe and FeSn, at 1.7 and 2.6 times the measured."}, "notes": ["BoltzTraP2 interpolated the bands from 196 irreducible k-points. The sums over the Fermi surface are at 300 K, without spin–orbit coupling. The plasma frequency is Drude's, unscreened. All electrons are taken to have one mean free path λ, which isn't calculated. Correlations that make electrons heavier are left out."], "structure": {"cell": {"a": 4.049, "c": 5.98}, "sites": [["Cu", "1a", 0, 0, 0], ["Cu", "2c", 0.5, 0, 0.2784], ["Te", "1a", 0, 0, 0.5506], ["Te", "1b", 0.5, 0.5, 0.9834]], "relaxed_in": "r²SCAN", "starting_structure": "a calculated one from the Materials Project"}, "values": {"plasma_frequency_eV": 3.76, "rms_fermi_velocity_1e5_m_per_s": 5.43, "resistivity_times_mean_free_path_1e-16_ohm_m2": 20.3, "lowest_plasma_frequency_eV": 2.86, "highest_plasma_frequency_eV": 4.14, "resistivity_times_mean_free_path_along_best_axis_1e-16_ohm_m2": 17.5, "resistivity_times_mean_free_path_along_worst_axis_1e-16_ohm_m2": 29.7}, "ground_state": {"method": "r²SCAN", "program": "dft", "energy_above_hull_meV_per_atom": 39, "magnetic_order": "none"}, "notes_on_the_results": {"notes": ["The plasma frequency is 4.14 eV in the ab plane and 2.86 along c, with a root mean square of 3.76. On their own k-mesh, these sums have 0.36 states per eV and atom at the Fermi level.", "The resistivity times λ is 17.5 × 10⁻¹⁶ Ω m² in the ab plane and 29.7 along c, with a harmonic mean of 20.3.", "The remaining notes are on the crystal's structure and ground state.", "Another structure of this formula, one built by analogy with a form of Cu₃Se₂, in space group P-42_1m, lies 27 meV per atom below the crystal."]}, "run_times": {"this_property": ["r²SCAN single point with band energies, 3 runs (5 atoms, 490 k-points): from 17 s (bands at 196 k-points) to 41 s (bands at 320 k-points) on 4 vCPUs (Intel Xeon), summing to 76 s.", "BoltzTraP2, band interpolation and Boltzmann transport, 2 runs (5 atoms, 4 bands): 5 s (84 irreducible k-points) and 5 s (196 irreducible k-points) on 4 vCPUs (Intel Xeon).", "Together these used 5.7 vCPU-minutes."]}}